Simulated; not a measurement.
{"formula": "Zn2P2O7", "space_group": "C2/m", "property": "point defect", "of": {"defect": "In on Zn's site"}, "method": {"name": "r²SCAN supercell at one k-point, searched from several starting structures in PBEsol, corrected for its size, and set against HSE06's band edges", "program": "VASP 6.6.1, with our DFT code for the band edges and the permittivity, and pydefect 0.10.1 for the correction", "known_error": "Twenty donors' levels were 0.15 eV from measured ones on average, but the seven deeper than 0.1 eV were 0.4 off and the worst 1.4; formation energies were 0.5 eV off for Schottky and Frenkel pairs, nearly all in halides, and a like calculation of neutral oxygen vacancies was 0.8 eV off."}, "notes": ["Charges from +1 to −1 were calculated, in a supercell of 88 atoms whose images lie 9.7 Å apart. There, at one k-point, VASP relaxed ten defect structures with PBEsol, and then, with r²SCAN, the best at each charge that the defect held. A relaxation stops, often at its first step in the second functional, once it is predicted to gain under 4 meV more in the first or 8 meV in the second, and that gain is counted. One that runs out of steps may have up to 50 meV left. The size correction (after Kumagai and Oba) uses a static permittivity of 8 to 27 by axis.", "The remaining notes are on the crystal's structure and ground state.", "A real form can lie above another if it is made at high pressure or temperature. DFT can also misrank two forms, as r²SCAN puts rutile above anatase, and hcp Co above bcc.", "The gap in r²SCAN is typically 20 to 30% too narrow, by our tests."], "caution": "Some of these results are doubtful; see the notes after them.", "values": {"host_band_gap_eV": 5.93, "stable_charges": [1, -1], "transition_levels": [{"charges": "+1/-1", "above_valence_band_eV": 4.66, "below_conduction_band_eV": 1.27}], "formation_energy_with_fermi_level_at_valence_band_top_eV": {"+1": -2.97, "0": 1.89, "-1": 6.36}, "formation_energy_with_fermi_level_in_mid_gap_eV": 0.0, "growth_for_these_energies": {"favours_the_defect": "most", "chemical_potentials_from_elements_at_0_K_eV": {"In": -0.53, "Zn": -0.58}, "in_equilibrium_with": ["solid InP from the Materials Project", "solid InPO₄ from the Materials Project"]}, "capture_of_a_carrier": {"charge_before": -1, "captures": "hole", "zero_phonon_line_eV": 4.47, "relaxation_energy_eV": 1.64, "mean_phonon_energy_meV": 57, "huang_rhys_factor": null, "classical_barrier_to_nonradiative_capture_eV": 1.21, "emission_peak_if_radiative_eV": 2.83, "emission_width_at_300_K_eV": 0.8}}, "structure": {"cell": {"a": 6.563, "b": 8.263, "c": 4.513, "beta": 104.86}, "sites": [["Zn", "4g", 0, 0.3094, 0], ["P", "4i", 0.2157, 0, 0.4071], ["O", "2c", 0, 0, 0.5], ["O", "4i", 0.382, 0, 0.7136], ["O", "8j", 0.2224, 0.153, 0.222]], "relaxed_in": "r²SCAN", "starting_structure": "a calculated one from the Materials Project"}, "ground_state": {"method": "r²SCAN", "program": "our DFT code", "energy_above_hull_meV_per_atom": 10, "magnetic_order": "none"}, "notes_on_the_results": {"notes": ["Aligned by the mean electrostatic potential, HSE06's valence-band top lies 0.95 eV below r²SCAN's, and its conduction-band bottom 0.44 eV above r²SCAN's, whose gap is 4.54 eV with the supercell's settings. Unless it is said below, a deep level stays put while those edges move, so its depth changes by that edge's shift.", "The level (+1/−1) takes more than one electron at once (negative U), and there the charge 0 lies 0.20 eV higher.", "At a charge of +1, it has 6 O at 2.07 to 2.29 Å, where Zn had 6 O at 2.01 to 2.31 Å. At a charge of −1, it has 5 O at 2.37 to 2.80 Å, where Zn had 6 O at 2.01 to 2.31 Å, and lies 0.6 Å off the site, and 2 O atoms have moved 0.8 to 1.0 Å away from the defect's site.", "At a charge of −1 the defect can capture a hole from the valence-band top, which frees 4.47 eV. The atoms then move, by 7.9 amu^½ Å in mass-weighted distance, and give 1.64 eV to phonons, so the emission peaks at 2.83 eV. Of that relaxation, 0.48 eV is the correction for the cell's size, mostly for the ions' polarisation beyond it. The motion and its forces are only those within the cell. By the forces that set off that motion, the phonons' mean energy is 57 meV, and so the Huang–Rhys factor is 29. That makes the band 0.72 eV wide at half its height in the cold, and 0.80 eV at 300 K. The two states' parabolas cross 1.2 eV up, which is the classical barrier to capture without light. Any error in HSE06's gap passes into these energies. This capture is at the level (0/−1), 4.47 eV above the valence-band top and 1.46 eV below the conduction-band bottom. That isn't among the levels above, since the state at a charge of 0 misses being stable by 0.20 eV where it comes nearest. In that state, with one unpaired electron and 57% of the atoms' spin on one In, it has 6 O at 2.23 to 2.53 Å, where Zn had 6 O at 2.01 to 2.31 Å. Stiff modes rule the phonons' mean energy, and far softer ones the atoms' motion, so that Huang–Rhys factor can't be trusted. The hole is taken from its band's edge, though by this method it first traps itself in this crystal, by 0.65 eV, which would lower the zero-phonon line by as much. In our tests in GaN, this method's emission peaks were 0.15 to 0.9 eV too low.", "O₂ is taken as no richer than at 1000 K and 1 bar, and all else is at 0 K. With the Fermi level less than 2.97 eV above the valence-band top its energy is below zero, so it would form until it had pushed the Fermi level back.", "Only the nearest neighbours are listed, so longer bonds may be left out. HSE06 often makes so wide a gap too narrow, by a few tenths of an eV or, in the widest, by over 2 eV, so levels may lie further from one edge or both than is given, and one just inside the true gap may be missed. The edges' error also passes into the formation energies of charged states, and of those with a shallow or localised carrier.", "The remaining notes are on the crystal's structure and ground state.", "The crystal lies 10 meV per atom above another structure of this formula, one from the Materials Project in space group Pbcm."]}, "run_times": {"this_property": ["Our DFT code, r²SCAN single point (11 atoms, 80 k-points): 6 s on 4 vCPUs (Intel Xeon).", "Our DFT code, HSE06 single point with band energies (11 atoms, 48 k-points, bands at 1 k-point): 12 s on 16 vCPUs (Intel Xeon).", "Our DFT code, r²SCAN single point with band energies (11 atoms, 192 k-points, bands at 4 k-points): 8 s on 4 vCPUs (Intel Xeon).", "Our DFT code, r²SCAN DFPT Γ-point phonons, permittivity and Born charges with their ground state (11 atoms, 80 k-points): 1.7 min on 16 vCPUs (Intel Xeon).", "pydefect, finite-size charge corrections, 10 runs: 2 to 4 s each on 4 vCPUs (Intel Xeon), summing to 24 s.", "Its runs, timed or not, include those on the perfect crystal, and any on an element, but not those behind its hull of competing phases."]}}